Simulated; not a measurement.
{"step": "HfNCl2* + H* → HfNCl* + HCl*", "face": "HfN(100)", "about": "Part of a network of reactions for the thermal atomic layer deposition of HfN on itself. The slab was cut from the crystal at rev-vdW-DF2's lattice (a = 4.529 Å), and is 6.9 Å thick, with its lowest 50% of atoms held and Hf and N outermost. In rev-vdW-DF2 it had the lowest surface energy of 6 endings with the film's own formula, of 6 low-index faces that aren't polar, each in its smallest cell. In rev-vdW-DF2's tests of this slab with Cl, CO and an adatom, a finer k-mesh than the energies' moved an energy of adsorption by up to 0.02 eV (1.1%), a wider cell (where the site was the same) by 0.01 eV (0.6%), and more held layers by 0.07 eV (3.0%), where the percentages are of those energies' mean size. Its low work function can bring the program's warning of density in the vacuum, but 7.5 Å more vacuum moved the energies of NH₃, NH₂ and Br by at most 0.001 eV (0.1% of their binding). Vibrations are taken on a rigid slab, so by the reduced mass the stretch of a bond to one of its N, other than H's, can be a quarter or more too low.", "method": "Plane-wave PAW DFT in our DFT code. rev-vdW-DF2 made the structures and vibrations, from starts that learned potentials proposed, and r²SCAN+rVV10, optB88-vdW and RPBE are single points on those structures. optB88-vdW is close kin to rev-vdW-DF2, so their agreement shows little, and RPBE has no dispersion, so it binds large fragments too weakly. A star marks what is adsorbed. Each fragment is alone in its cell on a clean face, where a film that grows is crowded and rough. Energies are electronic, with no zero-point energy unless they say so. The slab is Hf40N40, with its lowest 40 atoms held, in a cell of 1.03 nm² by 22.5 Å, with a dipole correction. Its k-mesh is 2×2 shifted for structures and 3×3 for energies, which are extrapolated from a Gaussian smearing of 0.2 eV. Each energy had a search for lower electronic states. rev-vdW-DF2's also tested for a magnet, and the other methods have spin only where it found one. Wavenumbers are with the slab held still, so by the reduced mass the stretch of a bond to one of its atoms is too low, by up to about half where that atom is much the lighter. Reactants and products are each at their lowest found, and apart, from runs that aren't among those timed here. Atoms count as bonded within 1.22 times the sum of their covalent radii plus 0.1 Å, and hollows of different stacking aren't told apart.", "search": "The learned potential PET-MAD began 36 scans and 80 guesses with the bonds half made, and refined the lowest, which it also tried at 24 other places. Another learned potential climbed from 32 copies of the lowest tops. DFT tried 1 of the lowest paths, and a lower one may exist. Moves between sites and conformers are taken to be faster than the step. One calculator jumped between all these structures, which is the likely cause of any warning on its trajectory's energy.", "known_errors": ["Against 15 barriers of small molecules on Ru, Rh, Ir and NiAl, derived from measurements (three are those of functionals that match molecular beams, one of them RPBE), the mean absolute error was 0.41 eV (46% of the mean size) in rev-vdW-DF2, 0.50 (55%) in r²SCAN+rVV10, 0.35 (39%) in optB88-vdW and 0.16 (18%) in RPBE. On average rev-vdW-DF2 put the 7 from the gas 0.56 eV (77%) too low, the 5 splittings on the surface 0.29 eV (31%) too low and the 3 recombinations 0.28 eV (22%) too high. In rev-vdW-DF2, 29 differences between them of over 0.2 eV (0.87 on average) were 58% off, and 86% had the right sign. So rev-vdW-DF2 missed our pass mark (0.2 eV and 25%, with differences under 50% off and 85% right in sign). RPBE met it. Trends between faces are barely tested. No measured case had a halogen, a precursor or a large ligand, or was on Mo or a silicide.", "In all 26 whole reactions that were checked against tabulated enthalpies (of metal halides, carbonyls and RuO₄), all four methods put the way from the gaseous precursor to the film too far uphill, by a mean 1.6 to 1.9 eV a molecule (47% to 57% of the mean size). Their spread doesn't show this error, and how it's shared among the steps is unknown.", "A random 162 steps were searched again on PET-MAD alone, about three times as hard and from another seed. In rev-vdW-DF2 its top was over 0.1 eV lower (about 14% of a typical barrier) in 24, and that much higher in 11. Only 10 of the lower ones were converged saddles that lead to the products, and those were at most 0.5 eV lower.", "As a test of the program alone, VASP made r²SCAN+rVV10 single points on the same structures for 1099 steps of smaller fragments without spin. Its barriers differed from our DFT code's by a mean 0.004 eV (0.6% of their mean size), and by at most 0.03."], "outcome": "On the lowest proposed path DFT couldn't converge this step's saddle, so the barrier is only an estimate, which may be too high or too low. The top is no stationary point: DFT relaxed it with its reacting coordinates held where PET-MAD's path was highest, and with springs on any other bond within the adsorbate that was about to part. ", "in_rev-vdW-DF2": {"apart": {"HfNCl2*": "Hf to 4 Hf and 1 N; Cl to 1 Hf (×2); N to 1 Hf", "H*": "H to 1 Hf", "HfNCl*": "Hf to 4 Hf and 1 N; Cl to 1 Hf; N to 1 Hf"}, "at_the_top": {"bonds_to_the_slab_Å": {"Hf1–N(s)": [2.12], "Hf1–Hf(s)": [2.99, 3.2, 3.23, 3.34], "Cl2–Hf(s)": [2.67], "Cl3–Hf(s)": [2.82], "N4–Hf(s)": [2.01]}, "own_bonds_Å": {"Hf1–Cl2": 2.53, "Hf1–N4": 1.87, "Cl3–H5": 1.35}, "bader_charge_e": -0.79, "bader_charges_e": {"Hf1": 1.43, "Cl2": -0.72, "Cl3": -0.44, "N4": -1.4, "H5": 0.34}, "work_function_eV": {"clean": 2.87, "with_it": 3.64}, "d_band_centre_of_the_bonded_atoms_when_clean_eV": 1.44, "moment_of_the_cell_μB": 0.19, "largest_move_of_a_slab_atom_Å": 0.32, "wavenumbers_cm-1": "136i 57 59 88 99 111 152 161 195 243 330 432 582 761 2019"}}, "notes": ["HCl* has no energy, as it relaxed to Cl* + H*."], "doubts": ["Some of these results are doubtful; see the notes after them."], "notes_on_the_results": {"doubts": ["No minimum was found for HCl on this face, so the barrier leaves out the products. With HCl as a gas they lie 3.33 eV above the reactants in rev-vdW-DF2, and 0.28 eV above this top, so freeing it takes at least that much more."]}, "run_times": ["a search for a fragment's poses with the learned potential PET-MAD (84 atoms): 306 s on 16 vCPUs (Intel Xeon).", "a search for a step's saddles with the learned potential PET-MAD (85 atoms): 3,664 s on 16 vCPUs (AMD EPYC).", "rev-vdW-DF2 search for a saddle and its ends in our DFT code, with the learned potential PET-MAD choosing the steps (85 atoms): 7,239 s on 16 vCPUs (AMD EPYC).", "rev-vdW-DF2 relaxation of a slab in our DFT code (80 atoms): 41 s on 16 vCPUs (AMD EPYC).", "rev-vdW-DF2 single point on a slab in our DFT code, with a search for lower electronic states, 3 runs (80 to 85 atoms): 29 to 825 s each on 16 vCPUs (AMD EPYC, Intel Xeon).", "r²SCAN+rVV10 single point on a slab in our DFT code, with a search for lower electronic states, 2 runs (80 to 85 atoms): 399 to 1,098 s each on 16 vCPUs (AMD EPYC, Intel Xeon).", "optB88-vdW single point on a slab in our DFT code, with a search for lower electronic states, 2 runs (80 to 85 atoms): 164 to 1,104 s each on 16 vCPUs (Intel Xeon).", "RPBE single point on a slab in our DFT code, with a search for lower electronic states, 2 runs (80 to 85 atoms): 51 to 1,670 s each on 16 vCPUs (AMD EPYC, Intel Xeon).", "searches for saddles and their ends with a learned potential, and not DFT (85 atoms): 27 s on one shared H100.", "rev-vdW-DF2 force constants of an adsorbate by finite differences in our DFT code (85 atoms): 1,507 s on 16 vCPUs (AMD EPYC)."]}